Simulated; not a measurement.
{"formula": "Tl4PbTe3", "space_group": "I4/mcm", "property": "relaxed structure and ground state", "method": {"name": "vdW-DF2", "program": "VASP 6.6.1", "in_general": "The crystal is relaxed with density functional theory in VASP, a plane-wave PAW code, using vdW-DF2, a nonlocal van der Waals functional, with spin. DFT starts from a learned potential's guess (PET-MAD or PET-OMat) where that lies near the starting structure, and from the starting structure too where the guess goes far. A few collinear magnetic orders are tried wherever a moment survives, and the relaxation keeps the starting symmetry unless such an order lowers it. All this is at 0 K, for perfectly ordered crystals, without zero-point energy, spin–orbit coupling or a Hubbard U. VASP gives the energies, forces and stresses, and our own optimiser moves the atoms and the cell, with the stress corrected for the finite cutoff.", "caveats": ["Spin–orbit coupling, which is left out, may narrow or close this gap. In our tests on 186 insulators with lead, pooled over methods from PBE and r²SCAN to hybrids and G₀W₀, it took 0.3 eV off the gap in the median, and up to 1.4."]}, "structure": {"cell": {"a": 9.356, "c": 14.115}, "sites": [["Tl", "16l", 0.147, 0.647, 0.1567], ["Pb", "4c", 0, 0, 0], ["Te", "4a", 0, 0, 0.25], ["Te", "8h", 0.3332, 0.8332, 0]], "relaxed_in": "vdW-DF2", "starting_structure": "a measured one from the Crystallography Open Database", "before_relaxation": {"space_group": "I4/mcm", "cell": {"a": 8.849, "c": 13.059}, "sites": [["Tl", "16l", 0.1476, 0.6476, 0.162], ["Pb", "4c", 0, 0, 0], ["Te", "4a", 0, 0, 0.25], ["Te", "8h", 0.336, 0.836, 0]]}}, "values": {"volume_Å3_per_atom": 38.61, "density_g_per_cm3": 7.57, "formation_energy_eV_per_atom": -0.384, "band_gap_eV": 0.44, "least_direct_gap_eV": 0.44, "magnetic_order": "none"}, "measured": ["Measured at an unlisted temperature: a = 8.849 Å and c = 13.059 Å (Inorganic Materials (USSR) 24, 1265, 1988; COD 1539243). The relaxed volume is 20.8% larger. In the measured cell, the relaxed fractional coordinates put every atom within 0.07 Å of its measured place."], "notes_on_the_results": {"notes": ["Relaxed Tl₄PbTe₃: space group I4/mcm, 16 atoms in the primitive cell, 38.61 Å³ per atom, 7.57 g/cm³", "Neighbours: Tl has 5 Te (1 at 3.31, 2 at 3.68 and 2 at 3.81 Å) and 4 Tl (1 at 3.79, 2 at 3.81 and 1 at 3.89 Å). Pb has 6 Te (4 at 3.49 and 2 at 3.53 Å) [PbTe₆ octahedron]. Te1 has 2 Pb at 3.53 Å and 8 Tl at 3.81 Å. Te2 has 6 Tl (2 at 3.31 and 4 at 3.68 Å) and 2 Pb at 3.49 Å.", "Formation energy: −0.384 eV per atom, from hcp Tl (space group P6_3/mmc), fcc Pb (space group Fm-3m) and trigonal Te (space group P3_121).", "Magnetism: no moments survive from a start with parallel spins.", "Band gap (vdW-DF2): 0.44 eV, direct, at Γ. Spin–orbit coupling, which is left out, may narrow or close this gap. In our tests on 186 insulators with lead, pooled over methods from PBE and r²SCAN to hybrids and G₀W₀, it took 0.3 eV off the gap in the median, and up to 1.4."]}, "run_times": {"this_calculation": ["VASP, vdW-DF2 single point (16 atoms, 2×2×2 k-mesh, spin-polarised, light settings): 92 s on 32 vCPUs (AMD EPYC).", "The learned potential PET-OMat, finite-difference Hessian to precondition DFT's relaxation, 2 runs (16 atoms): 8 to 11 s each on 4 vCPUs (Intel Xeon).", "VASP, vdW-DF2 relaxation, 2 runs (16 atoms): 5.3 min (75 k-points, 3 steps) and 7.8 min (16 k-points, 5 steps) on 32 vCPUs.", "VASP, vdW-DF2 single point with band energies (16 atoms, 75 k-points, bands at 45 k-points): 5.6 min on 32 vCPUs (AMD EPYC).", "Together these used 11 vCPU-hours."]}}